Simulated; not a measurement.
{"molecule": "MnCp(CO)(CNMe)", "what": "How carbonyl(cyclopentadienyl)(methyl isocyanide)manganese ionises, takes up an electron and breaks into ions, in the gas", "formula": "C8H8MnNO", "ligands": {"Cp": "cyclopentadienyl", "CO": "carbonyl", "CNMe": "methyl isocyanide"}, "about": "Each species is calculated as one molecule in vacuum, in its lowest form found. Molecules are chosen to fill series, and some have never been made.", "series": ["The ions of MCp(CO)(CNMe), in the gas", "The ions of MnCp(CO)L (L neutral), in the gas", "Ions by the loss of Cp from MCp(CO)(CNMe), in the gas", "Ions by the loss of Cp from MnCp(CO)L (L neutral), in the gas", "Ions by the loss of CO from MCp(CO)(CNMe), in the gas", "Ions by the loss of CO from MnCp(CO)L (L neutral), in the gas", "Ions by the loss of CNMe from MCp(CO)(CNMe), in the gas", "Ions by the loss of L from MnCp(CO)L (L neutral), in the gas"], "method": {"program": "PySCF 2.15.1, with density fitting. Our own code converges most of its orbitals, by direct minimisation, moves the atoms, and does some of its sums in a faster order.", "structures": "Relaxed in ωB97X-D3(BJ) and def2-TZVP (def2-SVP on C and H past 12 atoms), with core potentials beyond Kr, and with diffuse s and p functions for an anion. Differences of its forces gave the harmonic vibrations. Hirshfeld's charges and spins rest on spherical, spin-restricted Hartree–Fock atoms in their ground configurations, with fractional fillings.", "search": "A neutral's shapes, conformers and spins were searched with the learned potential OrbMol-v2, and then with DFT. Each ion was relaxed in its likely spins, first in def2-SVP, from the neutral's structure, from forms that the potential proposed and, with up to 8 atoms, from stretched and bent ones. It's the lowest form that any start reached, even if its bonds changed. Other isomers weren't searched for, and may lie lower. For MnCp(CNMe), a low form with other bonds that the search had passed over was then tried in ωB97M-V. Whatever its spin, such a further form is given only if, with the shared terms, it's over 0.05 eV below the first in ωB97M-V, and below it in another functional too.", "energies": "Differences of single points on those structures, with all electrons and scalar relativity (X2C), in x2c-TZVPPall with diffuse s, p and d functions (on H, x2c-TZVPall with a diffuse s). Each electronic state is the lowest found in ωB97X-D3(BJ), and the other methods start from it. Open shells are unrestricted, and so is a singlet where that was found to lower it. The main method is ωB97M-V, whose VV10 term is added after convergence, and B2GP-PLYP is a double hybrid. Each species has the spin that is lowest in ωB97M-V, unless all three other functionals put another lower. PBE0, and r²SCAN more so, tend to spread a hole or an extra electron too widely, which makes such ions too stable. An anion counts only if it holds its electron, in ωB97M-V and at its own structure, since the energy of one that doesn't depends on the basis.", "shared_terms": "Every method's value includes the same spin–orbit shift, from two-component X2C with Boettger's screening, in a split-valence basis, with 30% exact and 70% non-collinear Slater exchange, whose spin part is scaled where a transition metal's spin would otherwise change. In tests that scaling itself lowered a state by up to 0.14 eV (2% of an ionisation energy), and which states had it isn't recorded. The shift can also miss much of a degenerate level's lowering, which matters most in small radicals of heavy metals. Adiabatic values and thresholds are for 0 K, with the same unscaled zero-point energies. Vertical ones have none. An affinity is positive where the anion lies below the neutral.", "neutrals_whose_search_was_refined_in_PBE0-D3(BJ)_in_dft": ["MnCp(CO)(CNMe)", "Cp", "CO", "CNMe"]}, "checks_against_measurements": ["On 24 measured vertical ionisation energies of transition metals' compounds (d⁰ and d¹⁰ halides and oxides, metallocenes and two carbonyls), ωB97M-V is off by a mean of 0.22 eV (2.3%), which passes the limit of 5% that was set beforehand, as do its trends. It had no case like this one, so this counts as unchecked.", "On 23 measured adiabatic ionisation energies of transition metals' compounds (small oxides, carbonyls, Cp compounds and three monofluorides), ωB97M-V is off by a mean of 0.22 eV (2.9%), which passes the limit of 5% that was set beforehand, as do its trends. It had no case like this one, so this counts as unchecked.", "On 36 measured adiabatic electron affinities of transition metals' compounds (mostly oxides and carbonyls, with only two halides), ωB97M-V is off by a mean of 0.20 eV (9.8%), which passes the limit of 12% that was set beforehand, as do its trends. It had no case like this one, so this counts as unchecked.", "On 14 measured vertical detachment energies (two thirds of them of metal halides' closed-shell anions), ωB97M-V is off by a mean of 0.13 eV (2.7%), but that is too few to judge. It gave no value for 1 more. Its mean signed error is -2.0%, and its largest is 0.22 eV. Its differences between related molecules are 17% off, and 5 of the 5 that are clearly not zero have the right sign. The other methods' mean errors are PBE0-D3(BJ) 11.1% on 14, r²SCAN-D4 15.0% on 14, B2GP-PLYP-D3(BJ) 5.4% on 14, CCSD(T) 1.2% on 14.", "On 16 measured thresholds of dissociative ionisation (of halomethanes, three hydrides and three carbonyls), ωB97M-V is off by a mean of 0.25 eV (2.1%), which passes the limit of 3% that was set beforehand, as do its trends. It had no case like this one, so this counts as unchecked.", "Vertical affinities and the other thresholds have no check of their own."], "check_of_the_search": "120 of these molecules, of up to 25 atoms, were drawn at random and calculated again from other starts, with twice the search. Of 63 main-group ones, 59 kept their ionisation energies and adiabatic affinity within 0.05 eV (about 0.5% of an ionisation energy), and in 1 a value changed by over 0.2 eV or only one search found the ion. Of 57 with a transition metal, 54 kept their ionisation energies and adiabatic affinity within 0.05 eV (about 0.5% of an ionisation energy), and in none a value changed by over 0.2 eV or only one search found the ion.", "check_in_a_second_code": "Psi4 1.11 repeated ωB97M-V's single points for 56 small molecules drawn at random, from its own first guess and with no search for the electronic state. Of 99 adiabatic ionisation energies and affinities, 88 agree within 0.02 eV (about 0.2% of an ionisation energy, or 1% of an affinity), and 9 differ by over 0.1 eV. In 8 of those Psi4's total energies are the higher, as they would be if it stopped in a higher state. The median difference is 0.3 meV. ", "doubts": ["Some of these results are doubtful; see the notes after them."], "ionisation": {"vertical_ionisation_energy": {"eV": {"ωB97M-V": 5.94, "PBE0-D3(BJ)": 5.98, "r²SCAN-D4": 6.25, "B2GP-PLYP-D3(BJ)": 5.72}, "agreement": "They agree on its sign, and span 0.53 eV (9% of ωB97M-V's).", "of_which_eV": {"spin–orbit": 0.0}}, "adiabatic_ionisation_energy": {"eV": {"ωB97M-V": 5.57, "PBE0-D3(BJ)": 5.8, "r²SCAN-D4": 6.63, "B2GP-PLYP-D3(BJ)": 5.48}, "agreement": "They agree on its sign, and span 1.15 eV (21% of ωB97M-V's).", "of_which_eV": {"zero-point": -0.07, "spin–orbit": 0.0}}, "the_ion's_relaxation_from_the_neutral's_structure_in_ωB97M-V_eV": -0.31, "the_orbital_that_is_emptied_in_ωB97M-V": {"percent_on": {"Mn 3d": 76, "C 2p": 14, "O 2p": 8}, "rms_radius_Å": 1.4, "without_that_electron_it_is_a": "quartet"}}, "attachment": {"vertical_electron_affinity": {"eV": {"ωB97M-V": 0.05, "PBE0-D3(BJ)": 0.16, "r²SCAN-D4": 0.42, "B2GP-PLYP-D3(BJ)": 0.17}, "agreement": "They leave its sign open, as one is within 0.05 eV of zero, and span 0.37 eV.", "of_which_eV": {"spin–orbit": 0.0}}, "adiabatic_electron_affinity": {"eV": {"ωB97M-V": 0.83, "PBE0-D3(BJ)": 0.96, "r²SCAN-D4": 1.32, "B2GP-PLYP-D3(BJ)": 0.9}, "agreement": "They agree on its sign, and span 0.49 eV (59% of ωB97M-V's).", "of_which_eV": {"zero-point": 0.05, "spin–orbit": 0.0}}, "anion's_vertical_detachment_energy": {"eV": {"ωB97M-V": 1.54, "PBE0-D3(BJ)": 1.58, "r²SCAN-D4": 1.73, "B2GP-PLYP-D3(BJ)": 1.47}, "agreement": "They agree on its sign, and span 0.26 eV (17% of ωB97M-V's).", "of_which_eV": {"spin–orbit": 0.0}}, "the_ion's_relaxation_from_the_neutral's_structure_in_ωB97M-V_eV": -0.73, "the_extra_electron's_orbital_in_the_relaxed_anion_in_ωB97M-V": {"percent_on": {"Mn 3d": 60, "C 2p": 24, "O 2p": 13}, "rms_radius_Å": 1.5, "without_that_electron_it_is_a": "triplet"}}, "breaking": {"a_threshold_is": "The least energy that an electron has to bring, for two parts at rest in their lowest forms. An ion can appear later than that, since no barrier or rate of breaking is calculated, and attachment happens only at the molecule's resonances, which aren't calculated either. A negative threshold means that the step gives out energy. To break a bond into neutrals or an ion pair, an electron usually has to excite the molecule first, which can take several eV more than the energy given. Only the breaks that are listed were calculated, and another, such as one within a ligand or the loss of H2 or HX, may need less.", "breaks": [{"parts": [{"species": "Mn(CO)(CNMe)", "name": "carbonyl(methyl isocyanide)manganese", "spins": {"Mn(CO)(CNMe)": "quartet", "Mn(CO)(CNMe)⁺": "quintet", "Mn(CO)(CNMe)⁻": "triplet"}, "in_ωB97M-V_eV": {"adiabatic ionisation energy": 5.03, "adiabatic electron affinity": 0.85}}, {"species": "Cp", "name": "cyclopentadienyl radical", "spins": {"Cp": "doublet", "Cp⁺": "triplet", "Cp⁻": "singlet"}, "in_ωB97M-V_eV": {"adiabatic ionisation energy": 8.32, "adiabatic electron affinity": 1.78}}], "thresholds": [{"bond dissociation energy at 0 K": "MnCp(CO)(CNMe) → Mn(CO)(CNMe) + Cp", "eV": {"ωB97M-V": 3.74, "PBE0-D3(BJ)": 3.34, "r²SCAN-D4": 3.46, "B2GP-PLYP-D3(BJ)": 3.54}, "agreement": "They agree on its sign, and span 0.40 eV (11% of ωB97M-V's).", "of_which_eV": {"zero-point": -0.2, "spin–orbit": 0.0}}, {"dissociative ionisation": "e⁻ + MnCp(CO)(CNMe) → Mn(CO)(CNMe)⁺ + Cp + 2 e⁻", "eV": {"ωB97M-V": 8.77, "PBE0-D3(BJ)": 8.8, "r²SCAN-D4": 9.43, "B2GP-PLYP-D3(BJ)": 8.85}, "agreement": "They agree on its sign, and span 0.66 eV (8% of ωB97M-V's).", "of_which_eV": {"zero-point": -0.22, "spin–orbit": 0.0}, "dissociation_energy_of_MnCp(CO)(CNMe)⁺_into_these_in_ωB97M-V_eV": 3.21}, {"dissociative ionisation": "e⁻ + MnCp(CO)(CNMe) → Mn(CO)(CNMe) + Cp⁺ + 2 e⁻", "eV": {"ωB97M-V": 12.06, "PBE0-D3(BJ)": 11.58, "r²SCAN-D4": 11.66, "B2GP-PLYP-D3(BJ)": 11.72}, "agreement": "They agree on its sign, and span 0.48 eV (4% of ωB97M-V's).", "of_which_eV": {"zero-point": -0.12, "spin–orbit": 0.0}, "dissociation_energy_of_MnCp(CO)(CNMe)⁺_into_these_in_ωB97M-V_eV": 6.49}, {"dissociative attachment": "e⁻ + MnCp(CO)(CNMe) → Mn(CO)(CNMe)⁻ + Cp", "eV": {"ωB97M-V": 2.89, "PBE0-D3(BJ)": 2.7, "r²SCAN-D4": 2.86, "B2GP-PLYP-D3(BJ)": 3.29}, "agreement": "They agree on its sign, and span 0.59 eV (20% of ωB97M-V's).", "of_which_eV": {"zero-point": -0.28, "spin–orbit": 0.0}, "dissociation_energy_of_MnCp(CO)(CNMe)⁻_into_these_in_ωB97M-V_eV": 3.72}, {"dissociative attachment": "e⁻ + MnCp(CO)(CNMe) → Mn(CO)(CNMe) + Cp⁻", "eV": {"ωB97M-V": 1.96, "PBE0-D3(BJ)": 1.6, "r²SCAN-D4": 1.77, "B2GP-PLYP-D3(BJ)": 1.7}, "agreement": "They agree on its sign, and span 0.36 eV (18% of ωB97M-V's).", "of_which_eV": {"zero-point": -0.2, "spin–orbit": 0.0}, "dissociation_energy_of_MnCp(CO)(CNMe)⁻_into_these_in_ωB97M-V_eV": 2.79}, {"ion pair": "e⁻ + MnCp(CO)(CNMe) → Mn(CO)(CNMe)⁺ + Cp⁻ + e⁻", "eV": {"ωB97M-V": 6.99, "PBE0-D3(BJ)": 7.07, "r²SCAN-D4": 7.74, "B2GP-PLYP-D3(BJ)": 7.01}, "agreement": "They agree on its sign, and span 0.75 eV (11% of ωB97M-V's).", "of_which_eV": {"zero-point": -0.22, "spin–orbit": 0.0}}]}, {"parts": [{"species": "MnCp(CNMe)", "name": "(cyclopentadienyl)(methyl isocyanide)manganese", "spins": {"MnCp(CNMe)": "quintet", "MnCp(CNMe)⁺": "sextet", "MnCp(CNMe)⁻": "quartet"}, "in_ωB97M-V_eV": {"adiabatic ionisation energy": 5.07, "adiabatic electron affinity": 0.41}}, {"species": "CO", "name": "carbon monoxide", "spins": {"CO": "singlet", "CO⁺": "doublet"}, "in_ωB97M-V_eV": {"adiabatic ionisation energy": 14.21}, "notes": ["No form of CO⁻ was found that holds its electron and lies less than 1 eV above CO, in ωB97X-D3(BJ) and without zero-point energy."]}], "thresholds": [{"bond dissociation energy at 0 K": "MnCp(CO)(CNMe) → MnCp(CNMe) + CO", "eV": {"ωB97M-V": 0.77, "PBE0-D3(BJ)": 0.9, "r²SCAN-D4": 1.5, "B2GP-PLYP-D3(BJ)": 0.89}, "agreement": "They agree on its sign, and span 0.73 eV (95% of ωB97M-V's).", "of_which_eV": {"zero-point": -0.15, "spin–orbit": 0.0}}, {"dissociative ionisation": "e⁻ + MnCp(CO)(CNMe) → MnCp(CNMe)⁺ + CO + 2 e⁻", "eV": {"ωB97M-V": 5.84, "PBE0-D3(BJ)": 6.07, "r²SCAN-D4": 6.88, "B2GP-PLYP-D3(BJ)": 5.77}, "agreement": "They agree on its sign, and span 1.11 eV (19% of ωB97M-V's).", "of_which_eV": {"zero-point": -0.1, "spin–orbit": 0.0}, "dissociation_energy_of_MnCp(CO)(CNMe)⁺_into_these_in_ωB97M-V_eV": 0.27}, {"dissociative ionisation": "e⁻ + MnCp(CO)(CNMe) → MnCp(CNMe) + CO⁺ + 2 e⁻", "eV": {"ωB97M-V": 14.98, "PBE0-D3(BJ)": 14.87, "r²SCAN-D4": 15.33, "B2GP-PLYP-D3(BJ)": 14.92}, "agreement": "They agree on its sign, and span 0.46 eV (3% of ωB97M-V's).", "of_which_eV": {"zero-point": -0.15, "spin–orbit": 0.0}, "dissociation_energy_of_MnCp(CO)(CNMe)⁺_into_these_in_ωB97M-V_eV": 9.41}, {"dissociative attachment": "e⁻ + MnCp(CO)(CNMe) → MnCp(CNMe)⁻ + CO", "eV": {"ωB97M-V": 0.35, "PBE0-D3(BJ)": 0.71, "r²SCAN-D4": 1.25, "B2GP-PLYP-D3(BJ)": 1.0}, "agreement": "They agree on its sign, and span 0.90 eV (257% of ωB97M-V's).", "of_which_eV": {"zero-point": -0.22, "spin–orbit": 0.0}, "dissociation_energy_of_MnCp(CO)(CNMe)⁻_into_these_in_ωB97M-V_eV": 1.18}, {"ion pair": "e⁻ + MnCp(CO)(CNMe) → MnCp(CNMe)⁻ + CO⁺ + e⁻", "eV": {"ωB97M-V": 14.57, "PBE0-D3(BJ)": 14.69, "r²SCAN-D4": 15.08, "B2GP-PLYP-D3(BJ)": 15.02}, "agreement": "They agree on its sign, and span 0.51 eV (4% of ωB97M-V's).", "of_which_eV": {"zero-point": -0.21, "spin–orbit": 0.0}}]}, {"parts": [{"species": "MnCp(CO)", "name": "carbonyl(cyclopentadienyl)manganese", "spins": {"MnCp(CO)": "quintet", "MnCp(CO)⁺": "sextet", "MnCp(CO)⁻": "quartet"}, "in_ωB97M-V_eV": {"adiabatic ionisation energy": 6.1, "adiabatic electron affinity": 0.5}}, {"species": "CNMe", "name": "methyl isocyanide", "spins": {"CNMe": "singlet", "CNMe⁺": "doublet", "CNMe⁻": "doublet"}, "in_ωB97M-V_eV": {"adiabatic ionisation energy": 11.43, "adiabatic electron affinity, to CNMe⁻ (as loosely held pieces)": -0.23}, "notes": ["CNMe⁻ has 1 stretched or broken N–C bond (3.40 Å). Without the long bond, its pieces are CN (Hirshfeld charge -0.92) and CH3 (Hirshfeld charge -0.08).", "In the search's def2-SVP, the lowest form with the neutral's bonds is a doublet 0.9 eV higher, which may not be a minimum."]}], "thresholds": [{"bond dissociation energy at 0 K": "MnCp(CO)(CNMe) → MnCp(CO) + CNMe", "eV": {"ωB97M-V": 1.04, "PBE0-D3(BJ)": 1.14, "r²SCAN-D4": 1.66, "B2GP-PLYP-D3(BJ)": 1.29}, "agreement": "They agree on its sign, and span 0.62 eV (60% of ωB97M-V's).", "of_which_eV": {"zero-point": -0.11, "spin–orbit": 0.0}}, {"dissociative ionisation": "e⁻ + MnCp(CO)(CNMe) → MnCp(CO)⁺ + CNMe + 2 e⁻", "eV": {"ωB97M-V": 7.14, "PBE0-D3(BJ)": 7.34, "r²SCAN-D4": 8.11, "B2GP-PLYP-D3(BJ)": 7.11}, "agreement": "They agree on its sign, and span 1.00 eV (14% of ωB97M-V's).", "of_which_eV": {"zero-point": -0.09, "spin–orbit": 0.0}, "dissociation_energy_of_MnCp(CO)(CNMe)⁺_into_these_in_ωB97M-V_eV": 1.57}, {"dissociative ionisation": "e⁻ + MnCp(CO)(CNMe) → MnCp(CO) + CNMe⁺ + 2 e⁻", "eV": {"ωB97M-V": 12.47, "PBE0-D3(BJ)": 12.33, "r²SCAN-D4": 12.72, "B2GP-PLYP-D3(BJ)": 12.56}, "agreement": "They agree on its sign, and span 0.39 eV (3% of ωB97M-V's).", "of_which_eV": {"zero-point": -0.11, "spin–orbit": 0.0}, "dissociation_energy_of_MnCp(CO)(CNMe)⁺_into_these_in_ωB97M-V_eV": 6.91}, {"dissociative attachment": "e⁻ + MnCp(CO)(CNMe) → MnCp(CO)⁻ + CNMe", "eV": {"ωB97M-V": 0.54, "PBE0-D3(BJ)": 0.54, "r²SCAN-D4": 0.8, "B2GP-PLYP-D3(BJ)": 0.8}, "agreement": "They agree on its sign, and span 0.26 eV (48% of ωB97M-V's).", "of_which_eV": {"zero-point": -0.17, "spin–orbit": 0.0}, "dissociation_energy_of_MnCp(CO)(CNMe)⁻_into_these_in_ωB97M-V_eV": 1.37}, {"dissociative attachment": "e⁻ + MnCp(CO)(CNMe) → MnCp(CO) + CNMe⁻ (as loosely held pieces)", "eV": {"ωB97M-V": 1.27, "PBE0-D3(BJ)": 1.46, "r²SCAN-D4": 1.75, "B2GP-PLYP-D3(BJ)": 1.47}, "agreement": "They agree on its sign, and span 0.48 eV (38% of ωB97M-V's).", "of_which_eV": {"zero-point": -0.36, "spin–orbit": 0.0}, "dissociation_energy_of_MnCp(CO)(CNMe)⁻_into_these_in_ωB97M-V_eV": 2.1}, {"ion pair": "e⁻ + MnCp(CO)(CNMe) → MnCp(CO)⁺ + CNMe⁻ (as loosely held pieces) + e⁻", "eV": {"ωB97M-V": 7.38, "PBE0-D3(BJ)": 7.66, "r²SCAN-D4": 8.2, "B2GP-PLYP-D3(BJ)": 7.28}, "agreement": "They agree on its sign, and span 0.92 eV (12% of ωB97M-V's).", "of_which_eV": {"zero-point": -0.35, "spin–orbit": 0.0}}]}], "notes": ["In ωB97M-V the lowest dissociative ionisation here is e⁻ + MnCp(CO)(CNMe) → MnCp(CNMe)⁺ + CO + 2 e⁻, at 5.84 eV. It's the lowest in the other methods too.", "In ωB97M-V the lowest dissociative attachment here is e⁻ + MnCp(CO)(CNMe) → MnCp(CNMe)⁻ + CO, at 0.35 eV. Another is lower in PBE0-D3(BJ), r²SCAN-D4 and B2GP-PLYP-D3(BJ)."]}, "structures": [{"species": "MnCp(CO)(CNMe)", "spin": "triplet", "⟨S²⟩_in_ωB97M-V": 2.05, "spins_relaxed": ["singlet", "triplet"], "electronic_energies_of_other_low_spins_over_this_one_eV": {"singlet": {"ωB97M-V": 0.34, "PBE0-D3(BJ)": 0.38, "r²SCAN-D4": 0.23, "B2GP-PLYP-D3(BJ)": -0.1, "note": "This is a mixture of spins (⟨S²⟩ is 0.46 in ωB97M-V), so the pure singlet's gap may differ much."}}, "in_ωB97X-D3(BJ)": {"parts": [{"part": "Mn", "count": 1, "Hirshfeld_charge_e": 0.06, "Hirshfeld_spin": 1.92}, {"part": "Cp", "count": 1, "distances_Å": {"Mn–C": [2.158, 2.158, 2.198, 2.2, 2.202]}, "Hirshfeld_charge_e": -0.08, "Hirshfeld_spin": 0.06}, {"part": "CO", "count": 1, "distances_Å": {"Mn–C": 1.795}, "Hirshfeld_charge_e": -0.15, "Hirshfeld_spin": -0.05}, {"part": "CNMe", "count": 1, "distances_Å": {"Mn–C": 1.929}, "Hirshfeld_charge_e": 0.16, "Hirshfeld_spin": 0.07}], "angles_degrees": {"C–Mn–C": [99], "C–Mn–Cp": [127, 133]}, "zero_point_energy_eV": 3.841, "atoms_Å": "Mn 0.000 0.000 0.000; C 2.166 -0.038 0.369; C 1.695 1.294 0.548; C 0.720 1.285 1.577; C 0.611 -0.065 2.068; C 1.520 -0.867 1.332; H 2.917 -0.361 -0.352; H 1.998 2.161 -0.040; H 0.177 2.147 1.963; H -0.028 -0.396 2.886; H 1.668 -1.942 1.448; C -1.758 0.251 0.258; O -2.872 0.442 0.502; C -0.042 -0.673 -1.808; N -0.050 -1.083 -2.898; C -0.100 -1.584 -4.224; H -1.086 -2.029 -4.420; H 0.071 -0.761 -4.933; H 0.679 -2.347 -4.367"}}, {"species": "MnCp(CO)(CNMe)⁺", "spin": "sextet", "⟨S²⟩_in_ωB97M-V": 8.76, "spins_relaxed": ["doublet", "quartet", "sextet"], "electronic_energies_of_other_low_spins_over_this_one_eV": {"quartet": {"ωB97M-V": 0.0, "PBE0-D3(BJ)": -0.07, "r²SCAN-D4": -0.51, "B2GP-PLYP-D3(BJ)": 0.07}}, "starts_relaxed": {"by the learned potential": 96, "by DFT": 7}, "in_ωB97X-D3(BJ)": {"parts": [{"part": "Mn", "count": 1, "Hirshfeld_charge_e": 0.42, "Hirshfeld_spin": 4.53}, {"part": "Cp", "count": 1, "distances_Å": {"Mn–C": [2.304, 2.305, 2.307, 2.327, 2.33]}, "Hirshfeld_charge_e": 0.03, "Hirshfeld_spin": 0.3}, {"part": "CO", "count": 1, "distances_Å": {"Mn–C": 2.458}, "Hirshfeld_charge_e": 0.19, "Hirshfeld_spin": 0.07}, {"part": "CNMe", "count": 1, "distances_Å": {"Mn–C": 2.174}, "Hirshfeld_charge_e": 0.36, "Hirshfeld_spin": 0.1}], "angles_degrees": {"C–Mn–C": [96], "C–Mn–Cp": [114, 149]}, "zero_point_energy_eV": 3.775, "atoms_Å": "Mn 0.000 0.000 0.000; C 0.928 1.514 1.509; C 0.173 0.564 2.251; C 0.763 -0.720 2.052; C 1.891 -0.559 1.198; C 1.982 0.819 0.845; H 0.752 2.591 1.474; H -0.685 0.781 2.889; H 0.437 -1.653 2.515; H 2.572 -1.349 0.878; H 2.756 1.272 0.223; C -1.893 1.554 -0.216; O -2.681 2.346 -0.134; C -0.456 -1.179 -1.769; N -0.653 -1.835 -2.692; C -0.891 -2.657 -3.839; H -0.015 -2.601 -4.499; H -1.049 -3.691 -3.504; H -1.784 -2.286 -4.360"}}, {"species": "MnCp(CO)(CNMe)⁻", "spin": "doublet", "⟨S²⟩_in_ωB97M-V": 1.0, "spins_relaxed": ["doublet", "quartet"], "electronic_energies_of_other_low_spins_over_this_one_eV": {"quartet": {"ωB97M-V": 0.68, "PBE0-D3(BJ)": 0.67, "r²SCAN-D4": 1.24, "B2GP-PLYP-D3(BJ)": 1.02, "note": "This is a mixture of spins (⟨S²⟩ is 4.81 in ωB97M-V), so the pure quartet's gap may differ much."}}, "starts_relaxed": {"by the learned potential": 64, "by DFT": 4}, "in_ωB97X-D3(BJ)": {"parts": [{"part": "Mn", "count": 1, "Hirshfeld_charge_e": -0.01, "Hirshfeld_spin": 1.48}, {"part": "Cp", "count": 1, "distances_Å": {"Mn–C": [2.172, 2.191, 2.192, 2.214, 2.237]}, "Hirshfeld_charge_e": -0.31, "Hirshfeld_spin": 0.05}, {"part": "CO", "count": 1, "distances_Å": {"Mn–C": 1.758}, "Hirshfeld_charge_e": -0.31, "Hirshfeld_spin": -0.17}, {"part": "CNMe", "count": 1, "distances_Å": {"Mn–C": 1.781}, "Hirshfeld_charge_e": -0.38, "Hirshfeld_spin": -0.36}], "angles_degrees": {"C–Mn–C": [90], "C–Mn–Cp": [134, 136]}, "zero_point_energy_eV": 3.789, "atoms_Å": "Mn 0.000 0.000 0.000; C 1.355 0.814 1.489; C 0.300 1.750 1.283; C -0.924 1.121 1.671; C -0.620 -0.183 2.142; C 0.782 -0.389 2.010; H 2.414 0.978 1.287; H 0.400 2.762 0.889; H -1.917 1.569 1.617; H -1.347 -0.925 2.477; H 1.325 -1.300 2.263; C -1.060 0.339 -1.362; O -1.760 0.573 -2.279; C 0.952 -1.117 -1.009; N 1.635 -1.890 -1.694; C 2.734 -1.428 -2.526; H 2.892 -0.334 -2.448; H 3.672 -1.937 -2.239; H 2.541 -1.674 -3.585"}}], "notes_on_the_results": {"doubts": ["ωB97M-V lies 0.36 eV outside the other functionals' range for e⁻ + MnCp(CO)(CNMe) → MnCp(CNMe)⁻ + CO (and over 0.3 eV for 1 more threshold), so the main value is unsure. In smaller compounds of transition metals where it did so, CCSD(T) usually lay towards the others.", "The methods disagree on the spin of MnCp(CO)(CNMe): the singlet is lower in B2GP-PLYP-D3(BJ), by up to 0.10 eV. The relaxed MnCp(CO)(CNMe) is taken as the triplet in every method.", "In the reference determinant of B2GP-PLYP-D3(BJ), MnCp(CO)(CNMe) is a mixture of spins (⟨S²⟩ is 2.58, against 2.00 for a pure triplet), which makes B2GP-PLYP-D3(BJ) less sure.", "The methods disagree on the spin of MnCp(CO)(CNMe)⁺: the quartet is lower in PBE0-D3(BJ) and r²SCAN-D4, by up to 0.51 eV. The relaxed MnCp(CO)(CNMe)⁺ is taken as the sextet in every method.", "In ωB97M-V, MnCp(CO)(CNMe)⁻ is a mixture of spins (⟨S²⟩ is 1.00, against 0.75 for a pure doublet), and no energy is corrected for that.", "In the reference determinant of B2GP-PLYP-D3(BJ), Mn(CO)(CNMe) is a mixture of spins (⟨S²⟩ is 4.62, against 3.75 for a pure quartet), which makes B2GP-PLYP-D3(BJ) less sure.", "The methods disagree on the spin of Mn(CO)(CNMe)⁻: the quintet is lower in r²SCAN-D4, by up to 0.14 eV. The relaxed Mn(CO)(CNMe)⁻ is taken as the triplet in every method.", "In ωB97M-V, Mn(CO)(CNMe)⁻ is a mixture of spins (⟨S²⟩ is 3.57, against 2.00 for a pure triplet), and no energy is corrected for that.", "In PBE0-D3(BJ), Mn(CO)(CNMe)⁻ slid away from the electronic state that it started in.", "In ωB97M-V, MnCp(CNMe) is a mixture of spins (⟨S²⟩ is 6.53, against 6.00 for a pure quintet), and no energy is corrected for that.", "In ωB97M-V, MnCp(CNMe)⁻ is a mixture of spins (⟨S²⟩ is 4.53, against 3.75 for a pure quartet), and no energy is corrected for that.", "In B2GP-PLYP-D3(BJ), MnCp(CNMe)⁻ slid away from the electronic state that it started in.", "In the reference determinant of B2GP-PLYP-D3(BJ), MnCp(CO) is a mixture of spins (⟨S²⟩ is 6.73, against 6.00 for a pure quintet), which makes B2GP-PLYP-D3(BJ) less sure.", "In ωB97M-V, MnCp(CO)⁻ is a mixture of spins (⟨S²⟩ is 4.41, against 3.75 for a pure quartet), and no energy is corrected for that.", "In ωB97M-V, MnCp(CO)(CNMe)⁻ at the neutral's structure is a mixture of spins (⟨S²⟩ is 1.02, against 0.75 for a pure doublet), and no energy is corrected for that.", "In the reference determinant of B2GP-PLYP-D3(BJ), MnCp(CO)(CNMe) at the anion's structure is a mixture of spins (⟨S²⟩ is 2.81, against 2.00 for a pure triplet), which makes B2GP-PLYP-D3(BJ) less sure.", "In r²SCAN-D4 the adiabatic ionisation energy is above the vertical one, by up to 0.44 eV in electronic energy, which a method's own lowest structures and states couldn't give. These are single points on ωB97X-D3(BJ)'s, so at least one of the two values is poor there."]}, "run_times": ["ωB97X-D3(BJ) relaxations of a neutral species, with its vibrations, and its single points in four functionals and with spin–orbit coupling, and its ions at that structure, its Hartree–Fock orbitals and its dipole in small fields, in PySCF (19 atoms): 3,567 s on 16 vCPUs (Intel Xeon).", "search over the ions' shapes, conformers and spins, with the learned potential OrbMol-v2, 6 runs (6 to 19 atoms): 18 to 306 s each on 4 vCPUs (AMD EPYC, Intel Xeon).", "ωB97X-D3(BJ) relaxations of a cation, with its vibrations, and its single points in four functionals and with spin–orbit coupling, in PySCF (19 atoms): 1,267 s on 16 vCPUs (AMD EPYC).", "ωB97X-D3(BJ) relaxations of an anion, with its vibrations, and its single points in four functionals and with spin–orbit coupling, in PySCF (19 atoms): 3,590 s on 16 vCPUs (Intel Xeon).", "search over shapes, conformers and spins, with the learned potential OrbMol-v2, 3 runs (9 to 17 atoms): 22 to 77 s each on 4 vCPUs (AMD EPYC).", "ωB97X-D3(BJ) relaxations of a neutral species, with its vibrations, and its single points in four functionals and with spin–orbit coupling, and its ions at that structure, its Hartree–Fock orbitals and its dipole in small fields, in PySCF, 4 runs (2 to 10 atoms): 21 to 2,120 s each on 4 vCPUs (AMD EPYC).", "ωB97X-D3(BJ) relaxations of a cation, with its vibrations, and its single points in four functionals and with spin–orbit coupling, in PySCF, 4 runs (2 to 10 atoms): 26 to 1,245 s each on 4 vCPUs (AMD EPYC).", "ωB97X-D3(BJ) relaxations of an anion, with its vibrations, and its single points in four functionals and with spin–orbit coupling, in PySCF, 3 runs (6 to 10 atoms): 338 to 2,915 s each on 4 vCPUs (AMD EPYC).", "ωB97X-D3(BJ) relaxations of a neutral species, with its vibrations, and its single points in four functionals and with spin–orbit coupling, and its ions at that structure, its Hartree–Fock orbitals and its dipole in small fields, in PySCF, 2 runs (13 to 17 atoms): 1,801 to 2,496 s each on 8 vCPUs (AMD EPYC).", "ωB97X-D3(BJ) relaxations of a cation, with its vibrations, and its single points in four functionals and with spin–orbit coupling, in PySCF, 2 runs (13 to 17 atoms): 673 to 1,275 s each on 8 vCPUs (AMD EPYC).", "ωB97X-D3(BJ) relaxations of an anion, with its vibrations, and its single points in four functionals and with spin–orbit coupling, in PySCF, 2 runs (13 to 17 atoms): 1,694 to 4,071 s each on 8 vCPUs (AMD EPYC, Intel Xeon).", "ωB97X-D3(BJ) relaxations of a neutral species, with a single point in ωB97M-V, in PySCF (17 atoms): 84 s on 8 vCPUs (AMD EPYC).", "ωB97X-D3(BJ) relaxations of an anion, in PySCF (2 atoms): 14 s on 4 vCPUs (AMD EPYC)."]}